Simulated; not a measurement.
{"formula": "LaNi2Al5", "space_group": "Immm", "property": "phonon-limited electrical resistivity", "method": {"name": "Harmonic phonons and their coupling to the electrons by linear response in r²SCAN, without spin–orbit coupling, and then the Boltzmann equation, whose result our own script scales to the converged plasma energy", "program": "dft", "known_error": "In our tests it gave 0.35 to 1.6 times the measured resistivities of 37 compounds, and typically 0.85 times."}, "notes": ["The mesh of phonons stands for a supercell 12 Å wide. The electrons' smearing of 0.4 eV, with which the phonons were calculated, can hide a weak charge-density wave. For the sums over the Fermi surface, the phonons and their coupling were interpolated onto a much denser mesh.", "The resistivity that is given without an axis is the inverse of the conductivity's mean over directions, the mean free path is a mean too, and the plasma energy a root mean square.", "In our tests on 20 superconductors, λ in r²SCAN was typically 1.5 times the value inferred from experiment."], "caution": "Some of these results are doubtful; see the notes after them.", "values": {"resistivity_300K_microohm_cm": 11, "resistivity_by_axis_300K_microohm_cm": {"a": 9.2, "b": 14, "c": 12}, "resistivity_rise_300K_percent_per_K": 0.38, "resistivity_77K_microohm_cm": 1.5, "resistivity_of_8nm_wire_along_best_of_three_axes_300K_microohm_cm": 26, "current_weighted_mean_free_path_300K_nm": 15, "drude_lifetime_300K_fs": 18, "electronic_thermal_conductivity_by_wiedemann_franz_300K_W_per_m_K": 64, "plasma_energy_eV": 4.9, "plasma_energy_by_axis_eV": {"a": 5.3, "b": 4.4, "c": 4.9}, "root_mean_square_fermi_speed_1e6_m_per_s": 0.71, "states_of_both_spins_at_fermi_level_per_eV_per_atom": 0.31, "electron_phonon_coupling_lambda": 0.25, "transport_electron_phonon_coupling": 0.24, "phonon_energy_below_which_half_of_the_transport_coupling_lies_meV": 22, "phonon_energy_below_which_half_of_the_resistivity_at_77K_lies_meV": 14}, "structure": {"cell": {"a": 4.01, "b": 7.014, "c": 9.668}, "sites": [["La", "2a", 0, 0, 0], ["Ni", "4j", 0.5, 0, 0.2648], ["Al", "2d", 0.5, 0, 0.5], ["Al", "8l", 0, 0.1889, 0.3389]], "relaxed_in": "r²SCAN", "starting_structure": "a calculated one from the Materials Project"}, "ground_state": {"method": "r²SCAN", "program": "dft", "energy_above_hull_meV_per_atom": 0, "magnetic_order": "none"}, "notes_on_the_results": {"notes": ["In μΩ cm, the resistivity is 1207 times the transport coupling, λ_tr, over the square of the plasma energy in eV, times 0.93 for how fully 300 K excites the phonons, and times 0.99 for the rest: the current favours the states that scatter least, and the bands change within kT of the Fermi level. The rise with temperature and the value at 77 K are by Ziman's formula, which at 77 K lay 10 to 80% above the full Boltzmann equation in our tests.", "The wire is a square one along a, the best of three directions at right angles, whose walls scatter every electron diffusely. Wires in other directions may differ: in our two tests on cubic metals, they gave up to 7% more in NiAl, and about twice as much in ReO₃.", "The mean free path isn't scaled to the converged plasma energy, and its convergence with the mesh for the Fermi surface wasn't checked. With an eighth of the points on the mesh for the Fermi surface, the resistivity comes out within 1%, and the wire's differs by 4%. The full mesh's density of states is within 3% of the converged one. The phonons' own mesh wasn't refined. At q = (0.5, 0, 0.5) and q = (0.5, 0.5, 0) in the reciprocal axes of the cell that is given, where a distortion would double the primitive cell, the phonons are merely interpolated, so an instability there could be missed."]}, "run_times": {"this_property": ["r²SCAN single point, 2 runs (8 atoms): 3 s (72 k-points) and 12 s (720 k-points) on 4 vCPUs.", "r²SCAN relaxation (8 atoms, 288 k-points, 5 steps): 12 s on 4 vCPUs (Intel Xeon 6975P-C).", "r²SCAN DFPT electron–phonon coupling with its ground state, Boltzmann resistivity and Eliashberg equations (8 atoms, 324 k-points, 12-point q-mesh, 6,144-point fine k- and q-mesh): 35 min on 60 vCPUs (AMD EPYC).", "Together these used 35 vCPU-hours."]}}